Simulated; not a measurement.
{"formula": "C20H24N2O6", "space_group": "P-1", "property": "electric field gradients and quadrupole couplings", "method": {"name": "r²SCAN+rVV10", "program": "dft", "known_error": "In our tests on 74 crystals, 83 quadrupole couplings of various elements lay typically 10% from the measured ones, and within 25% four times in five, though small ones can be far off."}, "notes": ["The gradients are for atoms at rest. Vzz is the tensor's principal value of largest size. A coupling is the size of eQVzz/h, for the isotope's tabulated quadrupole moment Q (Stone, IAEA, INDC(NDS)-0833, 2021). A site's number counts its element's sites in the structure's order.", "Our tests had no ²H, and no ¹⁴N in a molecule. Where water or a CH₃, NH₃ or NH₄ group turns, a measured coupling is an average, and can be far smaller.", "The remaining notes are on the crystal's structure and ground state.", "In a crystal of molecules, the gap in r²SCAN+rVV10 was typically 35 to 45% narrower than by G₀W₀ in our tests."], "values": {"sites": {"C1": {"Vzz_1e21_V_per_m2": 0.45, "asymmetry": 0.37}, "C2": {"Vzz_1e21_V_per_m2": -3.3, "asymmetry": 0.13}, "C3": {"Vzz_1e21_V_per_m2": 4.65, "asymmetry": 0.11}, "C4": {"Vzz_1e21_V_per_m2": 0.55, "asymmetry": 0.52}, "C5": {"Vzz_1e21_V_per_m2": -3.44, "asymmetry": 0.03}, "C6": {"Vzz_1e21_V_per_m2": -3.66, "asymmetry": 0.08}, "C7": {"Vzz_1e21_V_per_m2": 0.36, "asymmetry": 0.17}, "C8": {"Vzz_1e21_V_per_m2": 4.75, "asymmetry": 0.08}, "C9": {"Vzz_1e21_V_per_m2": 3.03, "asymmetry": 0.22}, "C10": {"Vzz_1e21_V_per_m2": 4.78, "asymmetry": 0.1}, "H1": {"Vzz_1e21_V_per_m2": 2.99, "asymmetry": 0.11, "isotope": "2H", "quadrupole_coupling_size_MHz": 0.207, "highest_NQR_line_MHz": 0.161}, "H2": {"Vzz_1e21_V_per_m2": 2.84, "asymmetry": 0.1, "isotope": "2H", "quadrupole_coupling_size_MHz": 0.196, "highest_NQR_line_MHz": 0.152}, "H3": {"Vzz_1e21_V_per_m2": 2.69, "asymmetry": 0.08, "isotope": "2H", "quadrupole_coupling_size_MHz": 0.186, "highest_NQR_line_MHz": 0.143}, "H4": {"Vzz_1e21_V_per_m2": 2.69, "asymmetry": 0.08, "isotope": "2H", "quadrupole_coupling_size_MHz": 0.186, "highest_NQR_line_MHz": 0.143}, "H5": {"Vzz_1e21_V_per_m2": 2.58, "asymmetry": 0.08, "isotope": "2H", "quadrupole_coupling_size_MHz": 0.179, "highest_NQR_line_MHz": 0.137}, "H6": {"Vzz_1e21_V_per_m2": 2.67, "asymmetry": 0.09, "isotope": "2H", "quadrupole_coupling_size_MHz": 0.185, "highest_NQR_line_MHz": 0.143}, "H7": {"Vzz_1e21_V_per_m2": 3.0, "asymmetry": 0.13, "isotope": "2H", "quadrupole_coupling_size_MHz": 0.207, "highest_NQR_line_MHz": 0.162}, "H8": {"Vzz_1e21_V_per_m2": 2.76, "asymmetry": 0.1, "isotope": "2H", "quadrupole_coupling_size_MHz": 0.191, "highest_NQR_line_MHz": 0.148}, "H9": {"Vzz_1e21_V_per_m2": 2.57, "asymmetry": 0.09, "isotope": "2H", "quadrupole_coupling_size_MHz": 0.177, "highest_NQR_line_MHz": 0.137}, "H10": {"Vzz_1e21_V_per_m2": 2.76, "asymmetry": 0.09, "isotope": "2H", "quadrupole_coupling_size_MHz": 0.191, "highest_NQR_line_MHz": 0.147}, "H11": {"Vzz_1e21_V_per_m2": 2.72, "asymmetry": 0.04, "isotope": "2H", "quadrupole_coupling_size_MHz": 0.188, "highest_NQR_line_MHz": 0.143}, "H12": {"Vzz_1e21_V_per_m2": 2.69, "asymmetry": 0.08, "isotope": "2H", "quadrupole_coupling_size_MHz": 0.186, "highest_NQR_line_MHz": 0.143}, "O1": {"Vzz_1e21_V_per_m2": 17.3, "asymmetry": 0.51, "isotope": "17O", "quadrupole_coupling_size_MHz": 10.7, "highest_NQR_line_MHz": 3.06}, "O2": {"Vzz_1e21_V_per_m2": 17.5, "asymmetry": 0.62, "isotope": "17O", "quadrupole_coupling_size_MHz": 10.8, "highest_NQR_line_MHz": 3.04}, "O3": {"Vzz_1e21_V_per_m2": 17.1, "asymmetry": 0.66, "isotope": "17O", "quadrupole_coupling_size_MHz": 10.6, "highest_NQR_line_MHz": 2.97}, "N": {"Vzz_1e21_V_per_m2": -9.87, "asymmetry": 0.17, "Vzz_axis": "at 41° to its shortest bond (to C)", "isotope": "14N", "quadrupole_coupling_size_MHz": 4.88, "highest_NQR_line_MHz": 3.87}}}, "structure": {"cell": {"a": 7.204, "b": 7.221, "c": 9.432, "alpha": 71.81, "beta": 78.88, "gamma": 80.14}, "sites": [["C", "2i", 0.0345, 0.2304, 0.1017], ["C", "2i", 0.0193, 0.7354, 0.6049], ["C", "2i", 0.0984, 0.2146, 0.6232], ["C", "2i", 0.1549, 0.178, 0.3368], ["C", "2i", 0.1389, 0.6865, 0.8387], ["C", "2i", 0.1798, 0.1612, 0.1912], ["C", "2i", 0.1726, 0.6665, 0.69], ["C", "2i", 0.2706, 0.6548, 0.0596], ["C", "2i", 0.3585, 0.5839, 0.6356], ["C", "2i", 0.4843, 0.9759, 0.22], ["H", "2i", 0.0611, 0.2169, -0.0115], ["H", "2i", 0.0413, 0.244, 0.7305], ["H", "2i", 0.1387, 0.0569, 0.6422], ["H", "2i", 0.1658, 0.5683, 0.1416], ["H", "2i", 0.2199, 0.2963, 0.569], ["H", "2i", 0.2325, 0.8108, 0.0507], ["H", "2i", 0.268, 0.1232, 0.4045], ["H", "2i", 0.4108, 0.6067, 0.0938], ["H", "2i", 0.4245, 0.8598, 0.3149], ["H", "2i", 0.4042, 0.0877, 0.8527], ["H", "2i", 0.4672, 0.554, 0.7086], ["H", "2i", 0.4577, 0.9224, 0.7399], ["O", "2i", 0.0529, 0.7169, 0.465], ["O", "2i", 0.2882, 0.6214, 0.9161], ["O", "2i", 0.3429, 0.0785, 0.1262], ["N", "2i", 0.4057, 0.5402, 0.509]], "relaxed_in": "r²SCAN+rVV10", "starting_structure": "a measured one from the Crystallography Open Database"}, "ground_state": {"method": "r²SCAN+rVV10", "program": "dft", "energy_above_hull_meV_per_atom": 270, "magnetic_order": "none"}, "notes_on_the_results": {"notes": ["By Löwdin's projections, N's p orbital along the axis of Vzz holds 1.55 electrons, and the two across it 1.10 each on average. These counts move charge from anions to cations, so they compare only between sites with like neighbours, and to about 0.03 electron. In our tests such counts followed large changes of a gradient, but not always those of about 10%.", "The remaining notes are on the crystal's structure and ground state.", "Its volume ends 5% smaller than in the measured structure from which it began. The calculation leaves out thermal and zero-point expansion."]}, "run_times": {"this_property": ["r²SCAN+rVV10 single point with electric field gradients (52 atoms, 96 k-points): 24 s on 16 vCPUs (AMD EPYC).", "r²SCAN+rVV10 single point (52 atoms, 96 k-points): 45 s on 16 vCPUs (AMD EPYC).", "Together these used 18 vCPU-minutes."]}}